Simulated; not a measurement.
{"formula": "V3Fe2", "space_group": "P4/mmm", "property": "electric field gradients and quadrupole couplings", "method": {"name": "r²SCAN", "program": "dft", "known_error": "In our tests on 74 crystals, none a known magnet or with a U, 83 quadrupole couplings lay typically 10% from the measured ones, but small ones can be far off, and in four salts with nearly degenerate d orbitals Fe's Mössbauer splittings were mostly 1.6 to 3 times too large."}, "notes": ["The gradients are for atoms at rest. Vzz is the tensor's principal value of largest size. A coupling is the size of eQVzz/h, for the isotope's tabulated quadrupole moment Q (Stone, IAEA, INDC(NDS)-0833, 2021). A site's number counts its element's sites in the structure's order.", "The gradients are those of the magnetic state, whose order, uneven filling of the orbitals or slight distortion can give a site a gradient or an asymmetry that the structure's symmetry forbids. Where it makes a site's atoms differ, the largest is given. An NQR line leaves out the hyperfine field of that order, which would split it.", "The remaining notes are on the crystal's structure and ground state.", "r²SCAN puts the magnetic metals Cr, Fe and Co too low in energy beside many of their compounds, so one that has been made can seem unstable, most of all where that element is among its competing phases.", "r²SCAN can give a metal moments that are too large, or that the real one lacks, and can choose the wrong order."], "caution": "Some of these results are doubtful; see the notes after them.", "structure": {"cell": {"a": 2.94, "c": 14.742}, "sites": [["V", "1a", 0, 0, 0], ["V", "1d", 0.5, 0.5, 0.5], ["V", "2g", 0, 0, 0.1998], ["V", "2g", 0, 0, 0.3981], ["Fe", "2h", 0.5, 0.5, 0.1009], ["Fe", "2h", 0.5, 0.5, 0.2996]], "relaxed_in": "r²SCAN", "starting_structure": "a calculated one from the Alexandria database"}, "values": {"sites": {"V1": {"Vzz_1e21_V_per_m2": -0.08, "asymmetry": 0.0, "Vzz_axis": "along c", "isotope": "51V", "quadrupole_coupling_size_MHz": 0.1, "highest_NQR_line_MHz": 0.021}, "V2": {"Vzz_1e21_V_per_m2": 2.68, "asymmetry": 0.0, "Vzz_axis": "along c", "isotope": "51V", "quadrupole_coupling_size_MHz": 3.37, "highest_NQR_line_MHz": 0.722}, "V3": {"Vzz_1e21_V_per_m2": 0.17, "asymmetry": 0.0, "Vzz_axis": "along c", "isotope": "51V", "quadrupole_coupling_size_MHz": 0.218, "highest_NQR_line_MHz": 0.047}, "V4": {"Vzz_1e21_V_per_m2": 0.73, "asymmetry": 0.0, "Vzz_axis": "along c", "isotope": "51V", "quadrupole_coupling_size_MHz": 0.921, "highest_NQR_line_MHz": 0.197}, "Fe1": {"Vzz_1e21_V_per_m2": 0.09, "asymmetry": 0.0}, "Fe2": {"Vzz_1e21_V_per_m2": -2.06, "asymmetry": 0.0}}}, "ground_state": {"method": "r²SCAN", "program": "dft", "energy_above_hull_meV_per_atom": 34, "magnetic_order": "ferrimagnetic"}, "notes_on_the_results": {"notes": ["At V1, a coarser mesh of k-points changes the gradient by 15%.", "By Löwdin's projections, V2's d orbitals hold 4.05 electrons, and dxy + dx²−y² − (dxz + dyz)/2 − dz² is 0.00, with z along the axis of Vzz; V3's d orbitals hold 3.95 electrons, and dxy + dx²−y² − (dxz + dyz)/2 − dz² is −0.01, with z along the axis of Vzz; V4's d orbitals hold 4.00 electrons, and dxy + dx²−y² − (dxz + dyz)/2 − dz² is +0.02, with z along the axis of Vzz. These counts move charge from anions to cations, so they compare only between sites with like neighbours, and to about 0.03 electron. A positive imbalance makes Vzz more positive, but uneven p orbitals, which aren't counted, often outweigh it.", "At Fe1 and Fe2, a coarser mesh of k-points may change the gradient by up to a quarter, or by 0.04 × 10²¹ V/m² where it is small."]}, "run_times": {"this_property": ["r²SCAN single point with electric field gradients, 2 runs (10 atoms, spin-polarised): 59 s (1,350 k-points) and 2.0 min (3,136 k-points) on 16 vCPUs (AMD EPYC).", "r²SCAN single point (10 atoms, 676 k-points, spin-polarised): 2.0 min on 4 vCPUs (AMD EPYC).", "Together these used 56 vCPU-minutes."]}}